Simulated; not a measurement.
{"material": "amorphous Ta₀.₉Zr₀.₁O₂.₄₅ on GaN", "family": "amorphous insulators on GaN and silicon carbide", "design": {"channel": "GaN", "host": "Ta", "guest": "Zr", "share": 0.1, "nitrogen": 0}, "what": "one periodic stack of amorphous Ta₀.₉Zr₀.₁O₂.₄₅ and GaN(0001), with two interfaces", "formula": "Ga120Ta26Zr3H18N120O80", "method": "Quenched from the melt with the learned potential PET-MAD, and partly relaxed in r²SCAN with the channel's inner planes held. The barriers use this stack's line-up, HSE06 edges for the channel, and dielectric-dependent PBE0 edges for the vibrating glass. The channel is two mirrored halves, whose backs are capped with hydrogen and face each other across a gap.", "check_against_measurements": {"summary": "Barriers for holes were compared with 18 photoemission values from three groups, mostly of simple oxides on GaN. A change of insulator within one group's values was 0.63 eV off, against 1.03 eV for predicting no change, but among the metal oxides alone it was hardly better than predicting no change. Barriers for electrons failed the same check (1.6 eV off, no better than no change), and oxynitrides, the interface's own dipole and the other properties are unchecked.", "properties": {"barrier for holes": {"bar": "missed, with an error in a change of 0.63 eV, where 0.5 was allowed and predicting no change gives 1.03", "least_change_taken_as_resolved": "0.65 eV"}}, "failed": {"barrier for electrons": "an error in a change of 1.63 eV, against a bar of 0.50 and 1.60 for predicting no change"}}, "known_limit": "Against 12 measured cases on GaN and SiC, ten of this method's conduction edges were within about 0.8 eV, as often high as low. MgO's was about 3 eV too low, and that of an oxide of Al and Ti 1.5 eV too high. So a change in the barrier for electrons between insulators was no better than predicting none.", "caveats": ["By our own rule, a cell is partly crystallised if its cations' strongest Bragg peak is over half a perfect crystal's. Glassy ones have 0.15 to 0.4 of it, and some lie between.", "The hybrid's gaps of these glasses can miss those of real films by about 2 eV either way. Silica's is 9.9 eV against a measured 8.9 (Afanas'ev and Stesmans, 2000), and MgO's barriers on GaN are 2.3 eV for holes and 0.1 for electrons, against a measured 1.2 and 2.8 (Supardan and colleagues, 2019)."], "against_photoemission": "This very pair wasn't compared. In the check's Ta₂O₅ on GaN, the insulator's conduction edge over the channel's valence edge is 0.78 eV above one group's measured value, and the barrier for holes is 0.44 eV above one group's measured value. This design may miss by another amount.", "quench_ps": 13.8, "partly_crystallised": false, "strongest_bragg_peak_of_the_cations": 0.374, "barriers_ev": {"electrons": 1.289, "holes": 1.183}, "r2scan_gap_at_one_k_point_ev": 2.361, "largest_force_left_ev_angstrom": 0.476, "structure_from_learned_potential": {"lattice_angstrom": [[9.567, 5.524, 0.0], [-9.567, 5.524, 0.0], [0.0, 0.0, 46.56]], "sites_fractional": [["Ga", 0.9974, 0.4987, 0.6023], ["Ga", 0.164, 0.8326, 0.6013], ["Ga", 0.9964, 0.9971, 0.6026], ["Ga", 0.1654, 0.3357, 0.6025], ["Ga", 0.3351, 0.6675, 0.6031], ["Ga", 0.332, 0.1665, 0.6014], ["Ga", 0.4958, 0.4977, 0.604], ["Ga", 0.6662, 0.8371, 0.6032], ["Ga", 0.4985, 0.0002, 0.6002], ["Ga", 0.6653, 0.3366, 0.6015], ["Ga", 0.8321, 0.6665, 0.6024], ["Ga", 0.8355, 0.1686, 0.6019], ["N", 0.167, 0.6656, 0.5898], ["N", 0.3305, 0.9996, 0.5882], ["N", 0.1633, 0.1657, 0.5898], ["N", 0.334, 0.5017, 0.5886], ["N", 0.4992, 0.8325, 0.588], ["N", 0.4982, 0.3344, 0.5882], ["N", 0.6634, 0.6666, 0.5906], ["N", 0.8326, 0.9995, 0.5882], ["N", 0.6671, 0.1698, 0.5893], ["N", 0.8321, 0.5008, 0.588], ["N", 0.9971, 0.8327, 0.5879], ["N", 0.0003, 0.3355, 0.5882], ["Ga", 0.1671, 0.6661, 0.5472], ["Ga", 0.3327, 0.9999, 0.5464], ["Ga", 0.1658, 0.1664, 0.5472], ["Ga", 0.334, 0.5005, 0.5471], ["Ga", 0.4999, 0.8323, 0.5466], ["Ga", 0.5, 0.3341, 0.5467], ["Ga", 0.6659, 0.6666, 0.5477], ["Ga", 0.8331, 0.9995, 0.5468], ["Ga", 0.6673, 0.1675, 0.5468], ["Ga", 0.8334, 0.5004, 0.5466], ["Ga", 0.9992, 0.8333, 0.5466], ["Ga", 0.0003, 0.3338, 0.5467], ["N", 0.0, 0.5, 0.5331], ["N", 0.1667, 0.8333, 0.5331], ["N", 0.0, 0.0, 0.5331], ["N", 0.1667, 0.3333, 0.5331], ["N", 0.3333, 0.6667, 0.5331], ["N", 0.3333, 0.1667, 0.5331], ["N", 0.5, 0.5, 0.5331], ["N", 0.6667, 0.8333, 0.5331], ["N", 0.5, 0.0, 0.5331], ["N", 0.6667, 0.3333, 0.5331], ["N", 0.8333, 0.6667, 0.5331], ["N", 0.8333, 0.1667, 0.5331], ["Ga", 0.0, 0.5, 0.491], ["Ga", 0.1667, 0.8333, 0.491], ["Ga", 0.0, 0.0, 0.491], ["Ga", 0.1667, 0.3333, 0.491], ["Ga", 0.3333, 0.6667, 0.491], ["Ga", 0.3333, 0.1667, 0.491], ["Ga", 0.5, 0.5, 0.491], ["Ga", 0.6667, 0.8333, 0.491], ["Ga", 0.5, 0.0, 0.491], ["Ga", 0.6667, 0.3333, 0.491], ["Ga", 0.8333, 0.6667, 0.491], ["Ga", 0.8333, 0.1667, 0.491], ["N", 0.1667, 0.6667, 0.4773], ["N", 0.3333, 1.0, 0.4773], ["N", 0.1667, 0.1667, 0.4773], ["N", 0.3333, 0.5, 0.4773], ["N", 0.5, 0.8333, 0.4773], ["N", 0.5, 0.3333, 0.4773], ["N", 0.6667, 0.6667, 0.4773], ["N", 0.8333, 1.0, 0.4773], ["N", 0.6667, 0.1667, 0.4773], ["N", 0.8333, 0.5, 0.4773], ["N", 0.0, 0.8333, 0.4773], ["N", 1.0, 0.3333, 0.4773], ["Ga", 0.1667, 0.6667, 0.4353], ["Ga", 0.3333, 1.0, 0.4353], ["Ga", 0.1667, 0.1667, 0.4353], ["Ga", 0.3333, 0.5, 0.4353], ["Ga", 0.5, 0.8333, 0.4353], ["Ga", 0.5, 0.3333, 0.4353], ["Ga", 0.6667, 0.6667, 0.4353], ["Ga", 0.8333, 1.0, 0.4353], ["Ga", 0.6667, 0.1667, 0.4353], ["Ga", 0.8333, 0.5, 0.4353], ["Ga", 0.0, 0.8333, 0.4353], ["Ga", 1.0, 0.3333, 0.4353], ["N", 0.0, 0.5, 0.4215], ["N", 0.1667, 0.8333, 0.4215], ["N", 0.0, 0.0, 0.4215], ["N", 0.1667, 0.3333, 0.4215], ["N", 0.3333, 0.6667, 0.4215], ["N", 0.3333, 0.1667, 0.4215], ["N", 0.5, 0.5, 0.4215], ["N", 0.6667, 0.8333, 0.4215], ["N", 0.5, 0.0, 0.4215], ["N", 0.6667, 0.3333, 0.4215], ["N", 0.8333, 0.6667, 0.4215], ["N", 0.8333, 0.1667, 0.4215], ["Ga", 0.0, 0.5, 0.3795], ["Ga", 0.1667, 0.8333, 0.3795], ["Ga", 0.0, 0.0, 0.3795], ["Ga", 0.1667, 0.3333, 0.3795], ["Ga", 0.3333, 0.6667, 0.3795], ["Ga", 0.3333, 0.1667, 0.3795], ["Ga", 0.5, 0.5, 0.3795], ["Ga", 0.6667, 0.8333, 0.3795], ["Ga", 0.5, 0.0, 0.3795], ["Ga", 0.6667, 0.3333, 0.3795], ["Ga", 0.8333, 0.6667, 0.3795], ["Ga", 0.8333, 0.1667, 0.3795], ["N", 0.1667, 0.6667, 0.3657], ["N", 0.3333, 1.0, 0.3657], ["N", 0.1667, 0.1667, 0.3657], ["N", 0.3333, 0.5, 0.3657], ["N", 0.5, 0.8333, 0.3657], ["N", 0.5, 0.3333, 0.3657], ["N", 0.6667, 0.6667, 0.3657], ["N", 0.8333, 1.0, 0.3657], ["N", 0.6667, 0.1667, 0.3657], ["N", 0.8333, 0.5, 0.3657], ["N", 0.0, 0.8333, 0.3657], ["N", 1.0, 0.3333, 0.3657], ["H", 0.3333, 1.0, 0.3438], ["H", 0.1667, 0.1667, 0.3438], ["H", 0.3333, 0.5, 0.3438], ["H", 0.5, 0.8333, 0.3438], ["H", 0.6667, 0.6667, 0.3438], ["H", 0.6667, 0.1667, 0.3438], ["H", 0.8333, 0.5, 0.3438], ["H", 0.0, 0.8333, 0.3438], ["H", 1.0, 0.3333, 0.3438], ["Ga", 0.0003, 0.5009, 0.0016], ["Ga", 0.1694, 0.8338, 1.0], ["Ga", 0.0037, 0.0035, 0.0027], ["Ga", 0.1672, 0.3358, 0.0001], ["Ga", 0.3344, 0.6685, 0.0018], ["Ga", 0.3341, 0.1684, 0.9992], ["Ga", 0.4968, 0.502, 0.0003], ["Ga", 0.6718, 0.8383, 0.9986], ["Ga", 0.5067, 0.0031, 0.9984], ["Ga", 0.6657, 0.339, 0.9995], ["Ga", 0.8346, 0.6697, 0.0016], ["Ga", 0.8367, 0.171, 0.0016], ["N", 0.1677, 0.668, 0.0147], ["N", 0.3375, 0.0019, 0.012], ["N", 0.1707, 0.171, 0.014], ["N", 0.3334, 0.5014, 0.0149], ["N", 0.5046, 0.8362, 0.0133], ["N", 0.4981, 0.3355, 0.0141], ["N", 0.6662, 0.6689, 0.0128], ["N", 0.8349, 0.002, 0.0148], ["N", 0.6679, 0.1729, 0.0134], ["N", 0.832, 0.5019, 0.0144], ["N", 0.0033, 0.8348, 0.0148], ["N", 0.0024, 0.3367, 0.0146], ["Ga", 0.1668, 0.6669, 0.0561], ["Ga", 0.3343, 0.0005, 0.0549], ["Ga", 0.1681, 0.168, 0.0558], ["Ga", 0.3334, 0.4999, 0.0561], ["Ga", 0.5012, 0.8341, 0.0553], ["Ga", 0.4997, 0.3336, 0.0555], ["Ga", 0.6662, 0.6671, 0.0554], ["Ga", 0.833, 0.9998, 0.0561], ["Ga", 0.6664, 0.1677, 0.0553], ["Ga", 0.8326, 0.4996, 0.0559], ["Ga", 0.0008, 0.8332, 0.0562], ["Ga", 0.0007, 0.3339, 0.0561], ["N", 0.0, 0.5, 0.0695], ["N", 0.1667, 0.8333, 0.0695], ["N", 0.0, 0.0, 0.0695], ["N", 0.1667, 0.3333, 0.0695], ["N", 0.3333, 0.6667, 0.0695], ["N", 0.3333, 0.1667, 0.0695], ["N", 0.5, 0.5, 0.0695], ["N", 0.6667, 0.8333, 0.0695], ["N", 0.5, 0.0, 0.0695], ["N", 0.6667, 0.3333, 0.0695], ["N", 0.8333, 0.6667, 0.0695], ["N", 0.8333, 0.1667, 0.0695], ["Ga", 0.0, 0.5, 0.1116], ["Ga", 0.1667, 0.8333, 0.1116], ["Ga", 0.0, 0.0, 0.1116], ["Ga", 0.1667, 0.3333, 0.1116], ["Ga", 0.3333, 0.6667, 0.1116], ["Ga", 0.3333, 0.1667, 0.1116], ["Ga", 0.5, 0.5, 0.1116], ["Ga", 0.6667, 0.8333, 0.1116], ["Ga", 0.5, 0.0, 0.1116], ["Ga", 0.6667, 0.3333, 0.1116], ["Ga", 0.8333, 0.6667, 0.1116], ["Ga", 0.8333, 0.1667, 0.1116], ["N", 0.1667, 0.6667, 0.1253], ["N", 0.3333, 1.0, 0.1253], ["N", 0.1667, 0.1667, 0.1253], ["N", 0.3333, 0.5, 0.1253], ["N", 0.5, 0.8333, 0.1253], ["N", 0.5, 0.3333, 0.1253], ["N", 0.6667, 0.6667, 0.1253], ["N", 0.8333, 1.0, 0.1253], ["N", 0.6667, 0.1667, 0.1253], ["N", 0.8333, 0.5, 0.1253], ["N", 0.0, 0.8333, 0.1253], ["N", 1.0, 0.3333, 0.1253], ["Ga", 0.1667, 0.6667, 0.1673], ["Ga", 0.3333, 1.0, 0.1673], ["Ga", 0.1667, 0.1667, 0.1673], ["Ga", 0.3333, 0.5, 0.1673], ["Ga", 0.5, 0.8333, 0.1673], ["Ga", 0.5, 0.3333, 0.1673], ["Ga", 0.6667, 0.6667, 0.1673], ["Ga", 0.8333, 1.0, 0.1673], ["Ga", 0.6667, 0.1667, 0.1673], ["Ga", 0.8333, 0.5, 0.1673], ["Ga", 0.0, 0.8333, 0.1673], ["Ga", 1.0, 0.3333, 0.1673], ["N", 0.0, 0.5, 0.1811], ["N", 0.1667, 0.8333, 0.1811], ["N", 0.0, 0.0, 0.1811], ["N", 0.1667, 0.3333, 0.1811], ["N", 0.3333, 0.6667, 0.1811], ["N", 0.3333, 0.1667, 0.1811], ["N", 0.5, 0.5, 0.1811], ["N", 0.6667, 0.8333, 0.1811], ["N", 0.5, 0.0, 0.1811], ["N", 0.6667, 0.3333, 0.1811], ["N", 0.8333, 0.6667, 0.1811], ["N", 0.8333, 0.1667, 0.1811], ["Ga", 0.0, 0.5, 0.2231], ["Ga", 0.1667, 0.8333, 0.2231], ["Ga", 0.0, 0.0, 0.2231], ["Ga", 0.1667, 0.3333, 0.2231], ["Ga", 0.3333, 0.6667, 0.2231], ["Ga", 0.3333, 0.1667, 0.2231], ["Ga", 0.5, 0.5, 0.2231], ["Ga", 0.6667, 0.8333, 0.2231], ["Ga", 0.5, 0.0, 0.2231], ["Ga", 0.6667, 0.3333, 0.2231], ["Ga", 0.8333, 0.6667, 0.2231], ["Ga", 0.8333, 0.1667, 0.2231], ["N", 0.1667, 0.6667, 0.2369], ["N", 0.3333, 1.0, 0.2369], ["N", 0.1667, 0.1667, 0.2369], ["N", 0.3333, 0.5, 0.2369], ["N", 0.5, 0.8333, 0.2369], ["N", 0.5, 0.3333, 0.2369], ["N", 0.6667, 0.6667, 0.2369], ["N", 0.8333, 1.0, 0.2369], ["N", 0.6667, 0.1667, 0.2369], ["N", 0.8333, 0.5, 0.2369], ["N", 0.0, 0.8333, 0.2369], ["N", 1.0, 0.3333, 0.2369], ["H", 0.3333, 1.0, 0.2588], ["H", 0.1667, 0.1667, 0.2588], ["H", 0.3333, 0.5, 0.2588], ["H", 0.5, 0.8333, 0.2588], ["H", 0.6667, 0.6667, 0.2588], ["H", 0.6667, 0.1667, 0.2588], ["H", 0.8333, 0.5, 0.2588], ["H", 0.0, 0.8333, 0.2588], ["H", 1.0, 0.3333, 0.2588], ["O", 0.7455, 0.3577, 0.8579], ["O", 0.5549, 0.0044, 0.9604], ["O", 0.4461, 0.6389, 0.9125], ["Ta", 0.2897, 0.5117, 0.9372], ["Ta", 0.0074, 0.8278, 0.6659], ["Ta", 0.2552, 0.9868, 0.872], ["O", 0.9769, 0.5173, 0.963], ["Ta", 0.3194, 0.9826, 0.7106], ["O", 0.606, 0.9057, 0.9061], ["O", 0.2982, 0.5284, 0.7835], ["O", 0.1634, 0.5371, 0.9124], ["Ta", 0.8379, 0.4981, 0.6662], ["O", 0.4666, 0.3678, 0.7674], ["O", 0.1582, 0.8072, 0.9606], ["O", 0.3341, 0.7149, 0.8533], ["O", 0.8623, 0.1637, 0.64], ["O", 0.6786, 0.4511, 0.808], ["O", 0.9578, 0.567, 0.7948], ["O", 0.3607, 0.182, 0.6407], ["O", 0.7645, 0.7459, 0.9], ["Ta", 0.3398, 0.3137, 0.7359], ["O", 0.1771, 0.3621, 0.9613], ["O", 0.8329, 0.2045, 0.7321], ["O", 0.5066, 0.0284, 0.7328], ["O", 0.7452, 0.275, 0.7987], ["O", 0.9831, 0.1543, 0.6968], ["O", 0.1852, 0.3702, 0.6408], ["O", 0.3396, 0.3709, 0.9132], ["O", 0.3537, 0.1867, 0.9592], ["O", 0.4864, 0.9736, 0.6389], ["Ta", 0.6635, 0.6706, 0.7023], ["O", 0.607, 0.8233, 0.8524], ["O", 0.0559, 0.4498, 0.7516], ["Ta", 0.7082, 0.0455, 0.9371], ["O", 0.8561, 0.6961, 0.9611], ["O", 0.6597, 0.3683, 0.6418], ["Ta", 0.866, 0.429, 0.8224], ["O", 0.2388, 0.7339, 0.789], ["O", 0.5178, 0.6917, 0.6869], ["O", 0.6664, 0.8671, 0.6427], ["O", 0.424, 0.0762, 0.8931], ["O", 0.3654, 0.8603, 0.6891], ["O", 0.4315, 0.3635, 0.8349], ["Ta", 0.5014, 0.8574, 0.6649], ["O", 0.5166, 0.5559, 0.868], ["Zr", 0.8473, 0.0288, 0.6671], ["O", 0.4055, 0.5128, 0.7309], ["O", 0.8728, 0.0306, 0.9175], ["O", 0.8431, 0.1655, 0.963], ["O", 0.3311, 0.1439, 0.7309], ["O", 0.6563, 0.3007, 0.7427], ["O", 0.153, 0.4409, 0.6972], ["O", 0.0034, 0.8366, 0.9163], ["O", 0.0093, 0.5875, 0.8554], ["O", 0.4548, 0.1083, 0.7853], ["Ta", 0.1242, 0.5399, 0.7865], ["O", 0.3626, 0.3385, 0.6924], ["O", 0.1535, 0.9513, 0.6909], ["Ta", 0.5973, 0.7476, 0.8896], ["O", 0.0515, 0.8715, 0.8614], ["O", 0.3323, 0.6537, 0.9628], ["Ta", 0.9151, 0.7124, 0.8794], ["O", 0.6557, 0.5037, 0.6888], ["Ta", 0.4842, 0.3438, 0.9401], ["Ta", 0.4765, 0.6232, 0.7652], ["O", 0.2167, 0.4302, 0.8653], ["Ta", 0.3334, 0.3641, 0.8714], ["Ta", 0.492, 0.9019, 0.8418], ["O", 0.5743, 0.6402, 0.8017], ["O", 0.9215, 0.5828, 0.9061], ["Ta", 0.671, 0.1762, 0.7136], ["O", 0.5045, 0.1772, 0.6893], ["O", 0.1328, 0.8277, 0.6401], ["Ta", 0.8872, 0.8963, 0.937], ["O", 0.6388, 0.3678, 0.9611], ["O", 0.5601, 0.3411, 0.9024], ["O", 0.9566, 0.659, 0.6884], ["O", 0.6062, 0.0797, 0.8573], ["O", 0.6626, 0.0151, 0.688], ["O", 0.8436, 0.6618, 0.6421], ["O", 0.4755, 0.7809, 0.7555], ["Ta", 0.5968, 0.5377, 0.8305], ["O", 0.1545, 0.2612, 0.745], ["O", 0.2406, 0.8711, 0.7415], ["Zr", 0.3133, 0.4905, 0.6686], ["Ta", 0.593, 0.288, 0.7798], ["O", 0.019, 0.0008, 0.9637], ["Ta", 0.9962, 0.6697, 0.943], ["Zr", 0.398, 0.9054, 0.7703], ["O", 0.3372, 0.9569, 0.841], ["Ta", 0.0345, 0.3043, 0.7229], ["O", 0.2504, 0.1592, 0.8697], ["O", 0.3632, 0.6759, 0.6438], ["O", 0.7221, 0.1969, 0.913], ["O", 0.4715, 0.4691, 0.644], ["O", 0.5281, 0.9202, 0.8042], ["O", 0.9602, 0.4869, 0.6413], ["Ta", 0.1733, 0.6228, 0.8758], ["O", 0.8281, 0.8253, 0.6887], ["O", 0.7887, 0.3388, 0.6895], ["O", 0.4719, 0.492, 0.9597], ["O", 0.7763, 0.6369, 0.8504], ["Ta", 0.6219, 0.2211, 0.8845], ["O", 0.7169, 0.8654, 0.9588], ["O", 0.0263, 0.4073, 0.8178], ["Ta", 0.4874, 0.3127, 0.6653], ["O", 0.974, 0.965, 0.643], ["O", 0.2033, 0.7925, 0.8903], ["O", 0.6621, 0.6827, 0.7416]]}, "structure_after_r2scan": {"lattice_angstrom": [[9.567, 5.524, 0.0], [-9.567, 5.524, 0.0], [0.0, 0.0, 46.56]], "sites_fractional": [["Ga", 0.9956, 0.4962, 0.6024], ["Ga", 0.1623, 0.83, 0.6013], ["Ga", 0.9943, 0.9939, 0.6026], ["Ga", 0.1638, 0.3329, 0.6025], ["Ga", 0.3336, 0.6647, 0.6031], ["Ga", 0.3305, 0.164, 0.6013], ["Ga", 0.4941, 0.495, 0.604], ["Ga", 0.6641, 0.834, 0.603], ["Ga", 0.4971, 0.9974, 0.6003], ["Ga", 0.6637, 0.3342, 0.6015], ["Ga", 0.8302, 0.6635, 0.6023], ["Ga", 0.8338, 0.1661, 0.602], ["N", 0.1655, 0.6632, 0.5898], ["N", 0.3292, 0.9971, 0.5883], ["N", 0.1617, 0.163, 0.5898], ["N", 0.3324, 0.4992, 0.5887], ["N", 0.4974, 0.8299, 0.5879], ["N", 0.4969, 0.3322, 0.5882], ["N", 0.6619, 0.6639, 0.5905], ["N", 0.8311, 0.9972, 0.5883], ["N", 0.6655, 0.1673, 0.5893], ["N", 0.8306, 0.4983, 0.588], ["N", 0.9955, 0.8301, 0.5879], ["N", 0.9987, 0.3332, 0.5883], ["Ga", 0.1669, 0.6659, 0.5473], ["Ga", 0.3326, 0.9996, 0.5465], ["Ga", 0.1655, 0.1662, 0.5472], ["Ga", 0.3338, 0.5003, 0.5471], ["Ga", 0.4998, 0.8321, 0.5466], ["Ga", 0.4999, 0.334, 0.5467], ["Ga", 0.6657, 0.6662, 0.5477], ["Ga", 0.833, 0.9993, 0.5468], ["Ga", 0.6671, 0.1672, 0.5469], ["Ga", 0.8333, 0.5001, 0.5466], ["Ga", 0.999, 0.8331, 0.5466], ["Ga", 0.0001, 0.3336, 0.5468], ["N", 0.0, 0.5, 0.5331], ["N", 0.1667, 0.8333, 0.5331], ["N", 0.0, 0.0, 0.5331], ["N", 0.1667, 0.3333, 0.5331], ["N", 0.3333, 0.6667, 0.5331], ["N", 0.3333, 0.1667, 0.5331], ["N", 0.5, 0.5, 0.5331], ["N", 0.6667, 0.8333, 0.5331], ["N", 0.5, 0.0, 0.5331], ["N", 0.6667, 0.3333, 0.5331], ["N", 0.8333, 0.6667, 0.5331], ["N", 0.8333, 0.1667, 0.5331], ["Ga", 0.0, 0.5, 0.491], ["Ga", 0.1667, 0.8333, 0.491], ["Ga", 0.0, 0.0, 0.491], ["Ga", 0.1667, 0.3333, 0.491], ["Ga", 0.3333, 0.6667, 0.491], ["Ga", 0.3333, 0.1667, 0.491], ["Ga", 0.5, 0.5, 0.491], ["Ga", 0.6667, 0.8333, 0.491], ["Ga", 0.5, 0.0, 0.491], ["Ga", 0.6667, 0.3333, 0.491], ["Ga", 0.8333, 0.6667, 0.491], ["Ga", 0.8333, 0.1667, 0.491], ["N", 0.1667, 0.6667, 0.4773], ["N", 0.3333, 1.0, 0.4773], ["N", 0.1667, 0.1667, 0.4773], ["N", 0.3333, 0.5, 0.4773], ["N", 0.5, 0.8333, 0.4773], ["N", 0.5, 0.3333, 0.4773], ["N", 0.6667, 0.6667, 0.4773], ["N", 0.8333, 1.0, 0.4773], ["N", 0.6667, 0.1667, 0.4773], ["N", 0.8333, 0.5, 0.4773], ["N", 0.0, 0.8333, 0.4773], ["N", 1.0, 0.3333, 0.4773], ["Ga", 0.1667, 0.6667, 0.4353], ["Ga", 0.3333, 1.0, 0.4353], ["Ga", 0.1667, 0.1667, 0.4353], ["Ga", 0.3333, 0.5, 0.4353], ["Ga", 0.5, 0.8333, 0.4353], ["Ga", 0.5, 0.3333, 0.4353], ["Ga", 0.6667, 0.6667, 0.4353], ["Ga", 0.8333, 1.0, 0.4353], ["Ga", 0.6667, 0.1667, 0.4353], ["Ga", 0.8333, 0.5, 0.4353], ["Ga", 0.0, 0.8333, 0.4353], ["Ga", 1.0, 0.3333, 0.4353], ["N", 0.0, 0.5, 0.4215], ["N", 0.1667, 0.8333, 0.4215], ["N", 0.0, 0.0, 0.4215], ["N", 0.1667, 0.3333, 0.4215], ["N", 0.3333, 0.6667, 0.4215], ["N", 0.3333, 0.1667, 0.4215], ["N", 0.5, 0.5, 0.4215], ["N", 0.6667, 0.8333, 0.4215], ["N", 0.5, 0.0, 0.4215], ["N", 0.6667, 0.3333, 0.4215], ["N", 0.8333, 0.6667, 0.4215], ["N", 0.8333, 0.1667, 0.4215], ["Ga", 0.0, 0.5, 0.3795], ["Ga", 0.1667, 0.8333, 0.3795], ["Ga", 0.0, 0.0, 0.3795], ["Ga", 0.1667, 0.3333, 0.3795], ["Ga", 0.3333, 0.6667, 0.3795], ["Ga", 0.3333, 0.1667, 0.3795], ["Ga", 0.5, 0.5, 0.3795], ["Ga", 0.6667, 0.8333, 0.3795], ["Ga", 0.5, 0.0, 0.3795], ["Ga", 0.6667, 0.3333, 0.3795], ["Ga", 0.8333, 0.6667, 0.3795], ["Ga", 0.8333, 0.1667, 0.3795], ["N", 0.1667, 0.6667, 0.3657], ["N", 0.3333, 1.0, 0.3657], ["N", 0.1667, 0.1667, 0.3657], ["N", 0.3333, 0.5, 0.3657], ["N", 0.5, 0.8333, 0.3657], ["N", 0.5, 0.3333, 0.3657], ["N", 0.6667, 0.6667, 0.3657], ["N", 0.8333, 1.0, 0.3657], ["N", 0.6667, 0.1667, 0.3657], ["N", 0.8333, 0.5, 0.3657], ["N", 0.0, 0.8333, 0.3657], ["N", 1.0, 0.3333, 0.3657], ["H", 0.3333, 1.0, 0.3438], ["H", 0.1667, 0.1667, 0.3438], ["H", 0.3333, 0.5, 0.3438], ["H", 0.5, 0.8333, 0.3438], ["H", 0.6667, 0.6667, 0.3438], ["H", 0.6667, 0.1667, 0.3438], ["H", 0.8333, 0.5, 0.3438], ["H", 0.0, 0.8333, 0.3438], ["H", 1.0, 0.3333, 0.3438], ["Ga", 0.0036, 0.506, 0.0001], ["Ga", 0.1722, 0.8377, 0.9997], ["Ga", 0.0062, 0.0063, 0.0028], ["Ga", 0.1687, 0.3357, 0.0023], ["Ga", 0.3361, 0.6687, 0.0011], ["Ga", 0.3355, 0.1689, 0.0004], ["Ga", 0.4998, 0.5036, 0.9998], ["Ga", 0.6753, 0.8404, 0.9992], ["Ga", 0.5082, 0.0036, 0.9992], ["Ga", 0.6676, 0.3394, 0.9993], ["Ga", 0.8414, 0.6738, 0.9978], ["Ga", 0.8389, 0.1738, 0.0018], ["N", 0.1707, 0.6713, 0.0141], ["N", 0.3401, 0.0034, 0.0127], ["N", 0.1726, 0.1712, 0.015], ["N", 0.3369, 0.5032, 0.015], ["N", 0.5061, 0.8355, 0.0132], ["N", 0.5009, 0.3376, 0.014], ["N", 0.6717, 0.6702, 0.0117], ["N", 0.8378, 0.0052, 0.0149], ["N", 0.6697, 0.1744, 0.0137], ["N", 0.835, 0.5053, 0.0128], ["N", 0.0051, 0.8366, 0.0141], ["N", 0.004, 0.3412, 0.0145], ["Ga", 0.1671, 0.6672, 0.0557], ["Ga", 0.3343, 0.0002, 0.0552], ["Ga", 0.1679, 0.1674, 0.0564], ["Ga", 0.3343, 0.5006, 0.0562], ["Ga", 0.5011, 0.8337, 0.0553], ["Ga", 0.5001, 0.334, 0.0556], ["Ga", 0.6677, 0.6671, 0.0548], ["Ga", 0.8334, 0.0003, 0.0562], ["Ga", 0.6665, 0.1679, 0.0555], ["Ga", 0.8332, 0.5008, 0.0551], ["Ga", 0.0004, 0.8328, 0.0557], ["Ga", 0.0004, 0.3348, 0.0561], ["N", 0.0, 0.5, 0.0695], ["N", 0.1667, 0.8333, 0.0695], ["N", 0.0, 0.0, 0.0695], ["N", 0.1667, 0.3333, 0.0695], ["N", 0.3333, 0.6667, 0.0695], ["N", 0.3333, 0.1667, 0.0695], ["N", 0.5, 0.5, 0.0695], ["N", 0.6667, 0.8333, 0.0695], ["N", 0.5, 0.0, 0.0695], ["N", 0.6667, 0.3333, 0.0695], ["N", 0.8333, 0.6667, 0.0695], ["N", 0.8333, 0.1667, 0.0695], ["Ga", 0.0, 0.5, 0.1116], ["Ga", 0.1667, 0.8333, 0.1116], ["Ga", 0.0, 0.0, 0.1116], ["Ga", 0.1667, 0.3333, 0.1116], ["Ga", 0.3333, 0.6667, 0.1116], ["Ga", 0.3333, 0.1667, 0.1116], ["Ga", 0.5, 0.5, 0.1116], ["Ga", 0.6667, 0.8333, 0.1116], ["Ga", 0.5, 0.0, 0.1116], ["Ga", 0.6667, 0.3333, 0.1116], ["Ga", 0.8333, 0.6667, 0.1116], ["Ga", 0.8333, 0.1667, 0.1116], ["N", 0.1667, 0.6667, 0.1253], ["N", 0.3333, 1.0, 0.1253], ["N", 0.1667, 0.1667, 0.1253], ["N", 0.3333, 0.5, 0.1253], ["N", 0.5, 0.8333, 0.1253], ["N", 0.5, 0.3333, 0.1253], ["N", 0.6667, 0.6667, 0.1253], ["N", 0.8333, 1.0, 0.1253], ["N", 0.6667, 0.1667, 0.1253], ["N", 0.8333, 0.5, 0.1253], ["N", 0.0, 0.8333, 0.1253], ["N", 1.0, 0.3333, 0.1253], ["Ga", 0.1667, 0.6667, 0.1673], ["Ga", 0.3333, 1.0, 0.1673], ["Ga", 0.1667, 0.1667, 0.1673], ["Ga", 0.3333, 0.5, 0.1673], ["Ga", 0.5, 0.8333, 0.1673], ["Ga", 0.5, 0.3333, 0.1673], ["Ga", 0.6667, 0.6667, 0.1673], ["Ga", 0.8333, 1.0, 0.1673], ["Ga", 0.6667, 0.1667, 0.1673], ["Ga", 0.8333, 0.5, 0.1673], ["Ga", 0.0, 0.8333, 0.1673], ["Ga", 1.0, 0.3333, 0.1673], ["N", 0.0, 0.5, 0.1811], ["N", 0.1667, 0.8333, 0.1811], ["N", 0.0, 0.0, 0.1811], ["N", 0.1667, 0.3333, 0.1811], ["N", 0.3333, 0.6667, 0.1811], ["N", 0.3333, 0.1667, 0.1811], ["N", 0.5, 0.5, 0.1811], ["N", 0.6667, 0.8333, 0.1811], ["N", 0.5, 0.0, 0.1811], ["N", 0.6667, 0.3333, 0.1811], ["N", 0.8333, 0.6667, 0.1811], ["N", 0.8333, 0.1667, 0.1811], ["Ga", 0.0, 0.5, 0.2231], ["Ga", 0.1667, 0.8333, 0.2231], ["Ga", 0.0, 0.0, 0.2231], ["Ga", 0.1667, 0.3333, 0.2231], ["Ga", 0.3333, 0.6667, 0.2231], ["Ga", 0.3333, 0.1667, 0.2231], ["Ga", 0.5, 0.5, 0.2231], ["Ga", 0.6667, 0.8333, 0.2231], ["Ga", 0.5, 0.0, 0.2231], ["Ga", 0.6667, 0.3333, 0.2231], ["Ga", 0.8333, 0.6667, 0.2231], ["Ga", 0.8333, 0.1667, 0.2231], ["N", 0.1667, 0.6667, 0.2369], ["N", 0.3333, 1.0, 0.2369], ["N", 0.1667, 0.1667, 0.2369], ["N", 0.3333, 0.5, 0.2369], ["N", 0.5, 0.8333, 0.2369], ["N", 0.5, 0.3333, 0.2369], ["N", 0.6667, 0.6667, 0.2369], ["N", 0.8333, 1.0, 0.2369], ["N", 0.6667, 0.1667, 0.2369], ["N", 0.8333, 0.5, 0.2369], ["N", 0.0, 0.8333, 0.2369], ["N", 1.0, 0.3333, 0.2369], ["H", 0.3333, 1.0, 0.2588], ["H", 0.1667, 0.1667, 0.2588], ["H", 0.3333, 0.5, 0.2588], ["H", 0.5, 0.8333, 0.2588], ["H", 0.6667, 0.6667, 0.2588], ["H", 0.6667, 0.1667, 0.2588], ["H", 0.8333, 0.5, 0.2588], ["H", 0.0, 0.8333, 0.2588], ["H", 1.0, 0.3333, 0.2588], ["O", 0.7159, 0.3187, 0.8579], ["O", 0.5546, 0.0013, 0.9614], ["O", 0.384, 0.6249, 0.9058], ["Ta", 0.2701, 0.4875, 0.9383], ["Ta", 0.0005, 0.8189, 0.6654], ["Ta", 0.2112, 0.9532, 0.8828], ["O", 0.9983, 0.541, 0.9612], ["Ta", 0.3113, 0.9749, 0.7095], ["O", 0.5952, 0.8862, 0.9105], ["O", 0.2821, 0.5138, 0.7836], ["O", 0.1181, 0.4743, 0.9166], ["Ta", 0.8331, 0.49, 0.6663], ["O", 0.4533, 0.3561, 0.767], ["O", 0.1688, 0.8279, 0.9601], ["O", 0.2856, 0.68, 0.8522], ["O", 0.855, 0.1569, 0.6402], ["O", 0.6462, 0.421, 0.8093], ["O", 0.9399, 0.5407, 0.7999], ["O", 0.3561, 0.1766, 0.6405], ["O", 0.7485, 0.7518, 0.9015], ["Ta", 0.3286, 0.3034, 0.7357], ["O", 0.17, 0.3429, 0.9635], ["O", 0.8218, 0.19, 0.7319], ["O", 0.4956, 0.0155, 0.7323], ["O", 0.7241, 0.2498, 0.7988], ["O", 0.9743, 0.1413, 0.6966], ["O", 0.1802, 0.3615, 0.641], ["O", 0.3294, 0.3627, 0.9157], ["O", 0.3493, 0.1819, 0.9603], ["O", 0.4832, 0.9673, 0.6388], ["Ta", 0.658, 0.6621, 0.7025], ["O", 0.5593, 0.7966, 0.8551], ["O", 0.0381, 0.4379, 0.7507], ["Ta", 0.7083, 0.0424, 0.9383], ["O", 0.8787, 0.7129, 0.9576], ["O", 0.6559, 0.3619, 0.6417], ["Ta", 0.8567, 0.3916, 0.8247], ["O", 0.2129, 0.713, 0.7856], ["O", 0.5131, 0.6834, 0.687], ["O", 0.6601, 0.8577, 0.6425], ["O", 0.3899, 0.0424, 0.8991], ["O", 0.356, 0.8499, 0.6883], ["O", 0.4014, 0.3329, 0.8375], ["Ta", 0.4953, 0.85, 0.6648], ["O", 0.5007, 0.5282, 0.8711], ["Zr", 0.8388, 0.0194, 0.6666], ["O", 0.387, 0.5012, 0.7313], ["O", 0.8704, 0.0318, 0.9178], ["O", 0.8422, 0.1713, 0.9631], ["O", 0.3216, 0.1353, 0.7296], ["O", 0.6447, 0.2873, 0.7427], ["O", 0.1448, 0.4277, 0.6972], ["O", 0.0249, 0.8649, 0.913], ["O", 0.9921, 0.5111, 0.8586], ["O", 0.4343, 0.0915, 0.7844], ["Ta", 0.1068, 0.5182, 0.7858], ["O", 0.3607, 0.3345, 0.6922], ["O", 0.1466, 0.9457, 0.6898], ["Ta", 0.5631, 0.7295, 0.8909], ["O", 0.03, 0.8313, 0.8601], ["O", 0.3231, 0.639, 0.9624], ["Ta", 0.8744, 0.7069, 0.8803], ["O", 0.6518, 0.4971, 0.6883], ["Ta", 0.4796, 0.3345, 0.9408], ["Ta", 0.4638, 0.6076, 0.7658], ["O", 0.1975, 0.4036, 0.8678], ["Ta", 0.3158, 0.3363, 0.8742], ["Ta", 0.4341, 0.8698, 0.8437], ["O", 0.5491, 0.6147, 0.8034], ["O", 0.8856, 0.5858, 0.9055], ["Ta", 0.6618, 0.1672, 0.7137], ["O", 0.4987, 0.1694, 0.6887], ["O", 0.127, 0.8198, 0.6399], ["Ta", 0.8946, 0.9023, 0.9375], ["O", 0.6371, 0.3597, 0.9604], ["O", 0.5253, 0.3123, 0.9012], ["O", 0.9519, 0.6516, 0.6882], ["O", 0.5621, 0.0412, 0.8608], ["O", 0.6541, 0.0036, 0.6879], ["O", 0.8379, 0.6541, 0.6419], ["O", 0.4672, 0.7688, 0.7573], ["Ta", 0.5695, 0.5081, 0.8317], ["O", 0.1414, 0.2476, 0.7451], ["O", 0.2272, 0.8621, 0.7399], ["Zr", 0.3069, 0.4826, 0.6687], ["Ta", 0.5781, 0.2693, 0.7801], ["O", 0.0237, 0.0128, 0.9637], ["Ta", 0.0301, 0.6876, 0.9379], ["Zr", 0.3794, 0.8885, 0.7691], ["O", 0.2917, 0.9238, 0.8499], ["Ta", 0.024, 0.2899, 0.7224], ["O", 0.2204, 0.1303, 0.8765], ["O", 0.3583, 0.6679, 0.6436], ["O", 0.7037, 0.1812, 0.9131], ["O", 0.4673, 0.4633, 0.6438], ["O", 0.4808, 0.8959, 0.8066], ["O", 0.9558, 0.48, 0.6412], ["Ta", 0.1518, 0.5668, 0.8796], ["O", 0.8219, 0.8171, 0.689], ["O", 0.7829, 0.3307, 0.6897], ["O", 0.473, 0.4894, 0.9591], ["O", 0.7504, 0.6142, 0.85], ["Ta", 0.5922, 0.1912, 0.8853], ["O", 0.725, 0.8693, 0.9598], ["O", 0.0063, 0.3641, 0.8143], ["Ta", 0.4829, 0.3069, 0.6652], ["O", 0.9662, 0.9564, 0.6427], ["O", 0.1618, 0.7315, 0.9005], ["O", 0.6479, 0.6664, 0.7419]]}, "definitions": "The barrier for holes is the channel's valence edge less the insulator's, and that for electrons is the insulator's conduction edge less the channel's. By our own rule, the glass's valence edge passes over one filled level for every 20 anions, which in oxides usually puts it 0.2 to 0.7 eV under the highest, and with nitrogen can put it further. Its conduction edge passes over up to as many empty levels that are spread over fewer than ten atoms.", "run_times": ["r²SCAN and HSE06 on the channel's crystal (4 atoms): 11 s on 16 vCPUs (Intel Xeon).", "melt, quench and vibrations of the glass with PET-MAD, 6 runs (100 atoms): 765 to 1,054 s each on 4 vCPUs (Intel Xeon).", "r²SCAN relaxation of the glass in the DFT code, 6 runs (100 atoms): 142 to 385 s each on 16 vCPUs (AMD EPYC, Intel Xeon).", "levels of the glass in the DFT code, once with HSE06 and twice with dielectric-dependent PBE0, 6 runs (100 atoms): 244 to 753 s each on 16 vCPUs (AMD EPYC, Intel Xeon).", "melt and quench of the insulator on the channel with PET-MAD, 10 runs (277 atoms): 1,345 to 6,900 s each on 16 vCPUs (AMD EPYC).", "r²SCAN relaxation of the stack in the DFT code, 10 runs (367 atoms): 355 to 1,098 s each on 16 vCPUs (AMD EPYC, Intel Xeon)."]}